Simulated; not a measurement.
{"step": "CH3CH2CH2C* → CH3CH2CHC* + H*", "face": "η₂-CuAl(001)", "about": "Part of a network of reactions for the thermal atomic layer deposition of CuAl on itself. The slab was cut from the crystal at rev-vdW-DF2's lattice (a = 12.064, b = 4.085, c = 6.914 Å), and is 11.3 Å thick, with its lowest 70% of atoms held and Al and Cu outermost. That cell is monoclinic, with β = 124.9°. In rev-vdW-DF2 it had the lowest surface energy of 43 endings of 6 low-index faces that aren't polar, each in its smallest cell, at chemical potentials midway between those of the film's equilibria with its two neighbouring solids. In rev-vdW-DF2's tests of this slab with Cl, CO and an adatom, a finer k-mesh than the energies' moved an energy of adsorption by up to 0.02 eV (1.6%), a wider cell (where the site was the same) by 0.01 eV (1.1%), and more held layers by 0.05 eV (3.6%), where the percentages are of those energies' mean size. The film is taken to be this form of the crystal, though it may grow in another, or be amorphous.", "method": "Plane-wave PAW DFT in our DFT code. rev-vdW-DF2 made the structures and vibrations, from starts that learned potentials proposed, and r²SCAN+rVV10, optB88-vdW and RPBE are single points on those structures. optB88-vdW is close kin to rev-vdW-DF2, so their agreement shows little, and RPBE has no dispersion, so it binds large fragments too weakly. A star marks what is adsorbed. Each fragment is alone in its cell on a clean face, where a film that grows is crowded and rough. Energies are electronic, with no zero-point energy unless they say so. The slab is Al60Cu55, with its lowest 80 atoms held, in a cell of 1.23 nm² by 30 Å, with a dipole correction. Its k-mesh is 2×2 shifted for structures and 3×3 shifted for energies, which are extrapolated from a Gaussian smearing of 0.2 eV. Each energy had a search for lower electronic states. rev-vdW-DF2's also tested for a magnet, and the other methods have spin only where it found one. Wavenumbers are with the slab held still, so by the reduced mass the stretch of a bond to one of its atoms is too low, by up to about half where that atom is much the lighter. Reactants and products are each at their lowest found, and apart, from runs that aren't among those timed here. Atoms count as bonded within 1.22 times the sum of their covalent radii plus 0.1 Å, and hollows of different stacking aren't told apart.", "search": "The learned potential PET-MAD began 18 scans and 40 guesses with the bonds half made, and refined the lowest, which it also tried at 24 other places. Another learned potential climbed from 32 copies of the lowest tops. DFT tried 3 of the lowest paths, and a lower one may exist. Moves between sites and conformers are taken to be faster than the step. One calculator jumped between all these structures, which is the likely cause of any warning on its trajectory's energy.", "known_errors": ["Against 15 barriers of small molecules on Ru, Rh, Ir and NiAl, derived from measurements (three are those of functionals that match molecular beams, one of them RPBE), the mean absolute error was 0.41 eV (46% of the mean size) in rev-vdW-DF2, 0.50 (55%) in r²SCAN+rVV10, 0.35 (39%) in optB88-vdW and 0.16 (18%) in RPBE. On average rev-vdW-DF2 put the 7 from the gas 0.56 eV (77%) too low, the 5 splittings on the surface 0.29 eV (31%) too low and the 3 recombinations 0.28 eV (22%) too high. In rev-vdW-DF2, 29 differences between them of over 0.2 eV (0.87 on average) were 58% off, and 86% had the right sign. So rev-vdW-DF2 missed our pass mark (0.2 eV and 25%, with differences under 50% off and 85% right in sign). RPBE met it. Trends between faces are barely tested. No measured case had a halogen, a precursor or a large ligand, or was on Mo or a silicide.", "A random 162 steps were searched again on PET-MAD alone, about three times as hard and from another seed. In rev-vdW-DF2 its top was over 0.1 eV lower (about 14% of a typical barrier) in 24, and that much higher in 11. Only 10 of the lower ones were converged saddles that lead to the products, and those were at most 0.5 eV lower.", "As a test of the program alone, VASP made r²SCAN+rVV10 single points on the same structures for 1099 steps of smaller fragments without spin. Its barriers differed from our DFT code's by a mean 0.004 eV (0.6% of their mean size), and by at most 0.03."], "outcome": "The top is a saddle that was converged on DFT's forces, with a negative curvature along its mode. DFT relaxations from its two sides gave the structures before and after it. Those could stop at 0.05 eV/Å, so either may be a shelf and no true minimum.", "top_above_the_reactants_eV": {"rev-vdW-DF2": 1.12, "r²SCAN+rVV10": 1.14, "optB88-vdW": 1.12, "RPBE": 1.14, "range": "0.02 eV, 2% of their mean size (0.02 eV without RPBE)"}, "reaction_energy_eV": {"rev-vdW-DF2": 0.53, "r²SCAN+rVV10": 0.59, "optB88-vdW": 0.47, "RPBE": 0.64, "range": "0.17 eV, 30% of their mean size (0.12 eV without RPBE)", "signs": "agree"}, "rates": {"about": "By transition-state theory, at kT/h over the highest in free energy of the top and the two sides, with no tunnelling, diffusion or count of equivalent paths. Where two fragments meet, a constant is per site, and is to be multiplied by both coverages. The adsorbate's atoms vibrate harmonically on a rigid slab, with imaginary modes and those under 50 cm⁻¹ raised to that, which understates the entropy of what is loosely bound.", "°C": [200, 300, 400], "forward": {"rev-vdW-DF2_zero_point_change_to_the_top_eV": -0.16, "rev-vdW-DF2_prefactor_over_the_top_at_300_°C_per_s": "6.8e+12", "log10_rate_constant_per_s": {"rev-vdW-DF2": [2.5, 4.4, 5.7], "r²SCAN+rVV10": [2.3, 4.2, 5.5], "optB88-vdW": [2.5, 4.4, 5.7], "RPBE": [2.3, 4.2, 5.5], "range": [0.2, 0.2, 0.2], "range_without_RPBE": [0.2, 0.2, 0.2]}}, "backward": {"rev-vdW-DF2_zero_point_change_to_the_top_eV": -0.01, "rev-vdW-DF2_prefactor_over_the_top_at_300_°C_per_s": "5.3e+12", "log10_rate_constant_per_s": {"rev-vdW-DF2": [6.6, 7.7, 8.4], "r²SCAN+rVV10": [6.9, 7.9, 8.6], "optB88-vdW": [5.8, 7.1, 7.9], "RPBE": [7.5, 8.4, 9.1], "range": [1.7, 1.3, 1.2], "range_without_RPBE": [1.1, 0.8, 0.7]}}}, "in_rev-vdW-DF2": {"apart": {"CH3CH2CH2C*": "C to 2 Al and 2 Cu", "CH3CH2CHC*": "C to 2 Al and 1 Cu; C to 1 Cu", "H*": "H to 1 Al"}, "along_the_path": {"before": {"eV_against_the_top_on_the_structures_mesh": -1.09, "parting_C2–H4_Å": 1.11, "bonded": "C to 2 Al and 2 Cu"}, "top": {"eV_against_the_top_on_the_structures_mesh": 0.0, "parting_C2–H4_Å": 1.8, "bonded": "C to 2 Al and 2 Cu; C to 1 Al; H to 1 Al"}, "after": {"eV_against_the_top_on_the_structures_mesh": -0.37, "parting_C2–H4_Å": 3.66, "bonded": "C to 2 Al and 2 Cu; C to 1 Al; H to 1 Al"}}, "at_the_top": {"bonds_to_the_slab_Å": {"C1–Al(s)": [1.93, 2.04], "C1–Cu(s)": [2.12, 2.14], "C2–Al(s)": [2.39], "H4–Al(s)": [1.68]}, "own_bonds_Å": {"C1–C2": 1.42, "C2–C5": 1.5, "C5–C8": 1.52}, "bader_charge_e": -1.88, "bader_charges_e": {"C1": -1.44, "C2": -0.03, "C5": 0.05, "C8": 0.03}, "work_function_eV": {"clean": 4.09, "with_it": 3.72}, "d_band_centre_of_the_bonded_atoms_when_clean_eV": -3.45, "largest_move_of_a_slab_atom_Å": 0.54, "wavenumbers_cm-1": "657i 51 71 101 196 224 246 326 368 528 584 630 754 874 937 1031 1061 1094 1219 1234 1269 1353 1366 1397 1444 1451 1581 2886 2920 2944 2958 3007 3019", "structure_Å": "C1 0.00 0.00 1.01; C2 0.30 0.50 2.30; H3 -0.47 1.10 2.82; H4 1.19 2.03 1.96; C5 1.32 -0.11 3.22; H6 0.85 -1.03 3.62; H7 2.18 -0.45 2.62; C8 1.77 0.79 4.37; H9 2.29 1.68 3.98; H10 2.45 0.26 5.04; H11 0.91 1.14 4.96; Al(s) -0.84 -1.43 0.01; Cu(s) 1.66 -0.87 -0.03; Cu(s) -1.55 1.03 -0.03; Al(s) 0.98 1.66 0.33"}}, "run_times": ["a search for a fragment's poses with the learned potential PET-MAD (126 atoms): 763 s on 16 vCPUs (AMD EPYC).", "a search for a step's saddles with the learned potential PET-MAD (126 atoms): 1,748 s on 16 vCPUs (AMD EPYC).", "rev-vdW-DF2 search for a saddle and its ends in our DFT code, with the learned potential PET-MAD choosing the steps (126 atoms): 1,710 s on 16 vCPUs (AMD EPYC).", "rev-vdW-DF2 relaxation of a slab in our DFT code (115 atoms): 109 s on 16 vCPUs (Intel Xeon).", "rev-vdW-DF2 single point on a slab in our DFT code, with a search for lower electronic states, 3 runs (115 to 126 atoms): 36 to 586 s each on 16 vCPUs (AMD EPYC).", "r²SCAN+rVV10 single point on a slab in our DFT code, with a search for lower electronic states, 2 runs (115 to 126 atoms): 228 to 246 s each on 16 vCPUs (AMD EPYC).", "optB88-vdW single point on a slab in our DFT code, with a search for lower electronic states, 2 runs (115 to 126 atoms): 80 to 135 s each on 16 vCPUs (AMD EPYC, Intel Xeon).", "RPBE single point on a slab in our DFT code, with a search for lower electronic states, 2 runs (115 to 126 atoms): 85 to 177 s each on 16 vCPUs (AMD EPYC, Intel Xeon).", "searches for saddles and their ends with a learned potential, and not DFT (126 atoms): 14 s on one shared H100.", "rev-vdW-DF2 force constants of an adsorbate by finite differences in our DFT code, 2 runs (126 atoms): 815 to 1,530 s each on 16 vCPUs (AMD EPYC)."]}